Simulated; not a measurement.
{"formula": "Eu4Os6O19", "space_group": "I23", "property": "orbital make-up of the electronic states", "method": {"name": "r²SCAN, with Löwdin's projections of the states", "program": "our DFT code", "known_error": "In our tests on 61 crystals, our DFT code and VASP agreed within 0.05 eV on a centre and 1 point on a share nine times in ten, but another choice of orbitals often changes a share by 10 to 60% of itself, and typically moves a centre by 0.1 eV, or by 0.3 for an early metal's d and 0.7 for a metal's p."}, "notes": ["Our DFT code projects the states on free atoms' orbitals, made orthogonal by Löwdin's method, and our own script averages over energy, so counts and shares are approximate.", "A shell's centre is the mean energy of the middle 80% of its filled states, over all its element's atoms, and its marks are the means around their 10% and 90% points. Its count includes its share of the bonds, so a formally empty shell has one too.", "What a shell has below the lowest energy that is counted, as in the 2s bands of N, O and F, is left out, so its count can be short.", "Energies are from the Fermi level, and states are counted down to −12 eV. A shell may have gaps between its marks, so its centre is a mean and needn't be a level. Weight in a distant band can pull a mark far out, and the centre too.", "Densities of states are of both spins, and are converged to about 5%, except beside narrow peaks and in dips. Those at the Fermi level are averaged over about 0.1 eV, so beside a steep edge they take in its tail.", "The rest of the states lies in shells that aren't named, such as most elements' outer s, or in no orbital, as between the atoms. Most metals' empty p shells aren't projected on, so their neighbours' counts and shares take in part of that weight.", "The d shell of Eu is wide enough to take in part of the neighbours' states, so its weight in the filled states and at the Fermi level can be too high.", "These states are calculated without spin–orbit coupling, which would split Eu 4f and Os 5d.", "The remaining notes are on the crystal's structure and ground state.", "r²SCAN can make the volume of a compound of divalent Eu 5% too small. It also binds trivalent Eu too weakly, by about 0.6 eV for each Eu atom beyond its usual error, in our test against measurement.", "The magnetic orders were compared without spin–orbit coupling, which is strong on Os, and can change which is lowest.", "r²SCAN can give a metal moments that are too large, or that the real one lacks, and can choose the wrong order."], "caution": "The crystal's structure or ground state is in some doubt; see the notes after the results.", "structure": {"cell": {"a": 9.049}, "sites": [["Eu", "8c", 0.1516, 0.1516, 0.1516], ["Os", "12e", 0.3635, 0.5, 0], ["O", "2a", 0, 0, 0], ["O", "12d", 0.3256, 0, 0], ["O", "24f", -0.0044, 0.3465, 0.2848]], "relaxed_in": "r²SCAN", "starting_structure": "a guess, made by putting other elements into another crystal's structure, and relaxing or resizing it with learned potentials"}, "values": {"filled_shells": {"Eu 5d": {"electrons_per_atom": 0.9, "centre_eV": -4.54, "lower_mark_eV": -7.6, "upper_mark_eV": -1.8}, "Eu 4f": {"electrons_per_atom": 6.5, "centre_eV": -0.82, "lower_mark_eV": -1.3, "upper_mark_eV": -0.3}, "Os 5d": {"electrons_per_atom": 5.5, "centre_eV": -4.9, "lower_mark_eV": -8.1, "upper_mark_eV": -0.6}, "O 2p": {"electrons_per_atom": 4.8, "centre_eV": -4.69, "lower_mark_eV": -7.8, "upper_mark_eV": -2.1}}, "states_at_the_fermi_level_per_eV_per_atom": 0.69, "mean_states_per_eV_per_atom_in_ranges_from_the_fermi_level": {"−1.5 to 0 eV": 0.91, "−0.3 to 0 eV": 0.48, "0 to 0.3 eV": 0.33, "0 to 1.5 eV": 0.39}, "shares_at_the_fermi_level_percent": {"Eu 4f": 71, "Os 5d": 14, "O 2p": 13, "Eu 5d": 1, "the rest": 2}, "states_at_the_fermi_level_per_eV_per_atom_of_its_element": {"Eu 5d": 0.055, "Eu 4f": 3.58, "Os 5d": 0.46, "O 2p": 0.13}}, "ground_state": {"method": "r²SCAN", "program": "our DFT code", "energy_above_hull_meV_per_atom": 0, "magnetic_order": "antiferromagnetic"}, "notes_on_the_results": {"notes": ["Within 1.5 eV of the Fermi level the density of states, per eV and atom and averaged over about 0.1 eV, is highest (1.87) at −0.65 eV. It stays above half of that from −0.78 to −0.43 eV. Unaveraged, it is under 0.002, as in a gap or a very light band, from about +0.23 to +0.53 eV.", "The remaining notes are on the crystal's structure and ground state.", "Its Eu has a moment of about 6 μB, which marks it as trivalent, or nearly so. The real trivalent ion has no moment in its ground state, since its orbital moment, which is left out here, cancels its spin. r²SCAN also puts its one empty majority-spin 4f level at or just above the Fermi level, which closes any real gap or makes it far too narrow.", "r²SCAN puts europium's filled 4f states too high, which often closes a gap. In that functional the crystal's electrons nearly fill whole bands, so the real one may well be a semiconductor."]}, "run_times": {"this_property": ["Our DFT code, r²SCAN single point with density of states (58 atoms, 4×4×4 k-mesh, 8×8×8 k-mesh for the density of states, spin-polarised): 10 min on 16 vCPUs (Intel Xeon)."]}}